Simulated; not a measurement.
{"formula": "Ca3InSn3", "space_group": "C2/m", "property": "Mössbauer parameters", "of": {"nucleus": "119Sn"}, "method": {"name": "r²SCAN", "program": "dft", "known_error": "In our tests its isomer shifts missed 27 measured ones by 0.12 mm/s on average, and its splittings were typically a quarter off, and too large for tin(II)."}, "notes": ["The parameters are for atoms at rest. Velocities are for the γ ray of 23.87 keV. The splitting has the sign of eQVzz, for the excited level's tabulated quadrupole moment Q of −132 mb (Stone, IAEA, INDC(NDS)-0833, 2021). A site's number counts its element's sites in the structure's order.", "The isomer shift is against CaSnO₃ or SnO₂, from the density at the nucleus by a straight line that is fitted to the measured shifts of 27 sites. How well it ranks similar crystals hasn't been tested.", "Spin–orbit coupling is left out, which can move the gradients at and beside In and Sn. In our tests it moved some heavy elements' by next to nothing, and Bi's in Bi₂Se₃ by over half.", "Where the asymmetry is near 1, the signs and Vzz's axis say little."], "values": {"sites": {"Sn1": {"isomer_shift_mm_per_s": 2.17, "quadrupole_splitting_mm_per_s": -0.77, "Vzz_1e21_V_per_m2": 8.23, "asymmetry": 0.93, "Vzz_axis": "towards a neighbouring Sn"}, "Sn2": {"isomer_shift_mm_per_s": 1.99, "quadrupole_splitting_mm_per_s": 1.4, "Vzz_1e21_V_per_m2": -16.4, "asymmetry": 0.45, "Vzz_axis": "along b"}, "Sn3": {"isomer_shift_mm_per_s": 2.0, "quadrupole_splitting_mm_per_s": 1.47, "Vzz_1e21_V_per_m2": -17.1, "asymmetry": 0.47, "Vzz_axis": "along b"}}, "mean_isomer_shift_mm_per_s": 2.05}, "structure": {"cell": {"a": 11.823, "b": 4.812, "c": 15.144, "beta": 107.26}, "sites": [["Ca", "4i", 0.0105, 0, 0.3751], ["Ca", "4i", 0.1062, 0, 0.9248], ["Ca", "4i", 0.221, 0, 0.2232], ["In", "4i", 0.2877, 0, 0.6139], ["Sn", "4i", 0.3637, 0, 0.4459], ["Sn", "4i", 0.3881, 0, 0.9249], ["Sn", "4i", 0.4991, 0, 0.2238]], "relaxed_in": "r²SCAN", "starting_structure": "a calculated one from the Alexandria database"}, "ground_state": {"method": "r²SCAN", "program": "dft", "energy_above_hull_meV_per_atom": 37, "magnetic_order": "none"}, "notes_on_the_results": {"notes": ["By Löwdin's projections, Sn1's valence shell holds 1.40 s and 2.90 p electrons, of which the p orbital along the axis of Vzz holds 0.90 electrons, and the two across it 1.00 each on average; Sn2's valence shell holds 1.44 s and 3.17 p electrons, of which the p orbital along the axis of Vzz holds 1.27 electrons, and the two across it 0.95 each on average; Sn3's valence shell holds 1.42 s and 3.19 p electrons, of which the p orbital along the axis of Vzz holds 1.27 electrons, and the two across it 0.96 each on average. These counts move charge from anions to cations, so they compare only between sites with like neighbours, and to about 0.03 electron. In our tests such counts followed large changes of a gradient, but not always those of about 10%. In a few test crystals an s electron was worth about +3.6 mm/s of shift, and a p electron −0.4."]}, "run_times": {"this_property": ["r²SCAN single point with electric field gradients, 2 runs (14 atoms): 21 s (240 k-points) and 29 s (432 k-points) on 16 vCPUs (AMD EPYC).", "r²SCAN single point (14 atoms, 240 k-points): 23 s on 16 vCPUs (AMD EPYC).", "Together these used 19 vCPU-minutes."]}}